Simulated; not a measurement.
{"formula": "Sc3Fe2Co7", "space_group": "R-3m", "property": "plasma frequency and Fermi velocity", "method": {"name": "r²SCAN", "program": "The DFT code and BoltzTraP2 26.3.1", "known_error": "In our tests on 28 metals, its plasma frequencies missed the measured ones by 13% in the median and were mostly too high, most of all in the magnets Fe and FeSn, at 1.7 and 2.6 times the measured."}, "notes": ["BoltzTraP2 interpolated the bands from 396 irreducible k-points. The sums over the Fermi surface are at 300 K, without spin–orbit coupling. The plasma frequency is Drude's, unscreened. All electrons are taken to have one mean free path λ, which isn't calculated. Correlations that make electrons heavier are left out.", "These are the figures of the magnetic order that is given, and can change much with that order.", "The remaining notes are on the crystal's structure and ground state.", "r²SCAN puts the magnetic metals Cr, Fe and Co too low in energy beside many of their compounds, so one that has been made can seem unstable, most of all where that element is among its competing phases.", "r²SCAN can give a metal moments that are too large, or that the real one lacks, and can choose the wrong order."], "structure": {"cell": {"a": 4.923, "c": 23.162}, "sites": [["Sc", "3a", 0, 0, 0], ["Sc", "6c", 0, 0, 0.1426], ["Fe", "6c", 0, 0, 0.3337], ["Co", "3b", 0, 0, 0.5], ["Co", "18h", 0.1653, 0.8347, 0.2494]], "relaxed_in": "r²SCAN", "starting_structure": "a calculated one from the Alexandria database"}, "values": {"plasma_frequency_eV": 3.21, "rms_fermi_velocity_1e5_m_per_s": 3.02, "resistivity_times_mean_free_path_1e-16_ohm_m2": 17.3, "lowest_plasma_frequency_eV": 3.14, "highest_plasma_frequency_eV": 3.24, "resistivity_times_mean_free_path_along_best_axis_1e-16_ohm_m2": 17.2, "resistivity_times_mean_free_path_along_worst_axis_1e-16_ohm_m2": 17.4, "spin_polarisation_of_current_percent": 47}, "ground_state": {"method": "r²SCAN", "program": "dft", "energy_above_hull_meV_per_atom": 42, "magnetic_order": "ferromagnetic"}, "notes_on_the_results": {"notes": ["The plasma frequency is 3.24 eV in the ab plane and 3.14 along c, with a root mean square of 3.21.", "The resistivity times λ is 17.4 × 10⁻¹⁶ Ω m² in the ab plane and 17.2 along c, with a harmonic mean of 17.3.", "The mean plasma frequency is 2.75 eV for the majority spin and 1.66 eV for the minority spin, which add in squares. In these sums the two spins have 0.18 and 0.40 states per eV and atom, with root-mean-square velocities of 4.62 and 1.88 × 10⁵ m/s. With one relaxation time, the current's spin polarisation is 47%, in favour of the majority spin."]}, "run_times": {"this_property": ["r²SCAN single point with band energies, 6 runs (12 atoms, 675 k-points, spin-polarised): from 22 s (bands at 58 k-points) to 43 s (bands at 320 k-points) on 16 vCPUs (AMD EPYC), summing to 3.2 min.", "BoltzTraP2, band interpolation and Boltzmann transport, 3 runs (12 atoms): from 10 s (18 bands, 396 irreducible k-points) to 12 s (18 bands, 58 irreducible k-points) on 4 vCPUs (AMD EPYC), summing to 33 s.", "Together these used 53 vCPU-minutes."]}}